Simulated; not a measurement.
{"formula": "Dy4FeGa12", "space_group": "Im-3m", "property": "orbital make-up of the electronic states", "method": {"name": "r²SCAN, with Löwdin's projections of the states", "program": "our DFT code", "known_error": "In our tests on 61 crystals, our DFT code and VASP agreed within 0.05 eV on a centre and 1 point on a share nine times in ten, but another choice of orbitals often changes a share by 10 to 60% of itself, and typically moves a centre by 0.1 eV, or by 0.3 for an early metal's d and 0.7 for a metal's p."}, "notes": ["Our DFT code projects the states on free atoms' orbitals, made orthogonal by Löwdin's method, and our own script averages over energy, so counts and shares are approximate.", "A shell's centre is the mean energy of the middle 80% of its filled states, over all its element's atoms, and its marks are the means around their 10% and 90% points. Its count includes its share of the bonds, so a formally empty shell has one too.", "Energies are from the Fermi level, and states are counted down to −12 eV, or −17 for Dy 5d, Ga 4s and Ga 4p. A shell may have gaps between its marks, so its centre is a mean and needn't be a level. Weight in a distant band can pull a mark far out, and the centre too.", "Densities of states are of both spins, and are converged to about 5%, except beside narrow peaks and in dips. Those at the Fermi level are averaged over about 0.1 eV, so beside a steep edge they take in its tail.", "The rest of the states lies in shells that aren't named, such as most elements' outer s, or in no orbital, as between the atoms. Most metals' empty p shells aren't projected on, so their neighbours' counts and shares take in part of that weight.", "The d shell of Dy is wide enough to take in part of the neighbours' states, so its weight in the filled states and at the Fermi level can be too high.", "The remaining notes are on the crystal's structure and ground state.", "Dy is calculated as trivalent, with its 4f electrons held in the core, so their moment and levels are left out. Its PAW file is pslibrary's, regenerated with an added f projector that was set by agreement with VASP.", "r²SCAN puts the magnetic metals Cr, Fe and Co too low in energy beside many of their compounds, so one that has been made can seem unstable, most of all where that element is among its competing phases.", "r²SCAN can give a metal moments that are too large, or that the real one lacks, and can choose the wrong order."], "values": {"filled_shells": {"Dy 5d": {"electrons_per_atom": 2.4, "centre_eV": -2.82, "lower_mark_eV": -7.0, "upper_mark_eV": -0.7}, "Fe 3d": {"electrons_per_atom": 6.7, "centre_eV": -2.7, "lower_mark_eV": -4.1, "upper_mark_eV": -1.0}, "Ga 4s": {"electrons_per_atom": 1.1, "centre_eV": -6.4, "lower_mark_eV": -9.8, "upper_mark_eV": -2.4}, "Ga 4p": {"electrons_per_atom": 2.0, "centre_eV": -3.42, "lower_mark_eV": -8.2, "upper_mark_eV": -0.9}}, "states_at_the_fermi_level_per_eV_per_atom": 0.25, "mean_states_per_eV_per_atom_in_ranges_from_the_fermi_level": {"−1.5 to 0 eV": 0.44, "−0.3 to 0 eV": 0.28, "0 to 0.3 eV": 0.35, "0 to 1.5 eV": 0.36}, "shares_at_the_fermi_level_percent": {"Ga 4p": 41, "Dy 5d": 22, "Fe 3d": 18, "Ga 4s": 15, "the rest": 4}, "states_at_the_fermi_level_per_eV_per_atom_of_its_element": {"Dy 5d": 0.24, "Fe 3d": 0.77, "Ga 4s": 0.052, "Ga 4p": 0.14}}, "structure": {"cell": {"a": 8.526}, "sites": [["Dy", "8c", 0.25, 0.25, 0.25], ["Fe", "2a", 0, 0, 0], ["Ga", "12d", 0.25, 0, 0.5], ["Ga", "12e", 0.2895, 0, 0]], "relaxed_in": "r²SCAN", "starting_structure": "a measured one from the Crystallography Open Database"}, "ground_state": {"method": "r²SCAN", "program": "our DFT code", "energy_above_hull_meV_per_atom": 5, "magnetic_order_without_4f_moments": "ferromagnetic"}, "notes_on_the_results": {"notes": ["Within 1.5 eV of the Fermi level the density of states, per eV and atom and averaged over about 0.1 eV, is highest (0.81) at −1.35 eV. Within 1.5 eV of the Fermi level it is lowest (0.25) at the Fermi level."]}, "run_times": {"this_property": ["Our DFT code, r²SCAN single point with density of states, 2 runs (17 atoms, 11×11×11 k-mesh for the density of states, spin-polarised): 47 s (6×6×6 k-mesh) and 69 s (9×9×9 k-mesh) on 16 vCPUs (AMD EPYC)."]}}